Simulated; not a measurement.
{"property": "adsorption energy", "adsorbate": "C2H6", "adsorbate_name": "ethane", "adsorbate_formula": "C2H6", "surface": "bare cubic TaN(100), distorted", "series": ["Adsorption of ethyl compounds, EtX, on bare cubic TaN(100), distorted, changing the head group X", "Adsorption of the C2 hydrocarbons on bare cubic TaN(100), distorted, changing the order of the C–C bond"], "definition": "The energy of the slab with one adsorbate, less those of the relaxed clean slab and the free adsorbate, so that a negative one means binding. It has no zero-point, thermal or spin–orbit term.", "method": "Plane-wave PAW DFT, with a dipole correction and Gaussian smearing of 0.2 eV, extrapolated to none. r²SCAN+rVV10 relaxed the slabs at a cutoff of 570 eV with a Γ-centred 3×3 mesh. rev-vdW-DF2 and vdW-DF2 each relaxed the lowest structure and its references again, with no search of its own (so a looser form may be lower in it) and with the slab scaled to its own lattice, at 510 eV (570 for vdW-DF2). The free adsorbate is in a box, at Γ with 0.01 eV of smearing. The DFT code's cutoffs are the middle of a smooth edge, and its single points have its search for lower electronic states. The slab's runs have no spin.", "slab": "The slab was cut from the bulk crystal, with 3 atomic layers. The lowest is held at the bulk's places. The best arrangements from annealing with the learned potential PET-MAD-S were at most 0.01 eV lower in DFT. Its cell has 48 Ta and 48 N, and one adsorbate on one side, which is 0.65 per nm².", "search": "The learned potential PET-MAD with D3 and another learned potential proposed poses from 240 starts and 48 further moves. DFT took a few steps in 10 trials, and went on to relax 4. The search was for the whole molecule, and didn't look for its reactions, whose products may lie much lower. Starts were put in contact, so a barrier may lie between the gas and a structure here.", "known_errors": "Against 5 measured energies of small molecules on RuO₂, IrO₂ and TiN, r²SCAN+rVV10 failed our check. It missed them by 0.47 eV on average (41% of their mean), mostly binding too strongly. The other methods' errors in the energies were 31% in rev-vdW-DF2, 17% in vdW-DF2 and 36% in RPBE. Against the RPA on its own structures, on Cu, Ru, Mo and TiN, r²SCAN+rVV10 bound molecules more strongly by 0.42 eV on average (44%, in 38 cases), and atoms and radicals by 0.45 eV (12%, in 17). rev-vdW-DF2 did so by 21% and 13%. In 70 random cases, two searches that were at least as thorough as this one differed by over 0.05 eV in five (by up to 1.2 eV, or about 50%), and in a sixth only one of them found a minimum with the molecule whole. So a lower structure is missed in a few per cent or more. In 25 cases, 1.3 to 2 times the area moved the energy by 0.02 eV on average (1%), and 0.19 at most. On ten metallic faces two more held layers moved CO's and O's energies by 0.06 eV on average (2%), and by 0.13 at most. ", "notes": ["Real cubic TaN has vacancies. This perfect, thin slab distorts, which lifts one top N in four and lowers the energy by about 0.17 eV for each top Ta. That pattern is this cell's, not a measured one, and an adsorbate can change it.", "The energies here count from a higher, metastable form."], "adsorption_energy_eV": {"r²SCAN+rVV10": -0.36, "rev-vdW-DF2": -0.25, "vdW-DF2": -0.23}, "agreement": "The 3 functionals agree on the sign. They span 0.13 eV, or 36% of r²SCAN+rVV10's value.", "in_r²SCAN+rVV10": {"geometry": {"about": "A bond here is a distance within 0.4 Å of the sum of two covalent radii, or 0.3 Å with H, and a partial one within about 0.7 Å.", "binding": "Its H is near enough to the surface's Ta for a long or partial bond.", "bonds_to_the_surface": {"adsorbate H (which had bonds to 1 C) to surface Ta (which had 5 N among its neighbours)": {"ang": [2.49], "bond_index_ICOBI": [0.03]}}, "height_of_its_lowest_C_over_the_outermost_N_ang": 2.28, "its_most_changed_bonds_free_and_adsorbed_ang": {"C–H": [[1.091, 1.101], [1.091, 1.098], [1.091, 1.093], [1.091, 1.092]], "C–C": [[1.522, 1.521]]}, "largest_move_in_the_slab_but_for_H_ang": {"Ta": 0.03}, "shortest_distance_to_its_periodic_images_ang": 10.06}, "parts_of_the_energy_eV": {"straining_the_slab": 0.01, "straining_the_adsorbate": 0.01, "joining_the_two_in_those_shapes": -0.38}, "rVV10's_term_within_the_whole_eV": -0.23, "bader_charges_e": {"net_on_the_adsorbate's_atoms": -0.03, "at_its_closest_bonds_before_and_after": {"adsorbate H (which had bonds to 1 C)": [-0.02, -0.03], "surface Ta (which had 5 N among its neighbours)": [1.81, 1.84]}}, "dipole_of_the_free_adsorbate_debye": 0.0, "work_function_clean_and_covered_eV": [3.35, 3.16], "d_band_centre_of_the_clean_site_from_the_fermi_level_eV": {"Ta": 0.54}, "other_relaxed_structures": [{"binding": "Its H is near enough to the surface's Ta for a long or partial bond.", "closest_bonds": ["adsorbate H (which had bonds to 1 C) to surface Ta (which had 5 N among its neighbours), 2.65 Å"], "energy_from_the_same_zero_eV": -0.33}], "structure": {"about": "In Å, from the slab's nearest atom, with z along the outward normal.", "cell_ang": [[12.409, 0.0, 0.0], [0.0, 12.409, 0.0], [0.0, 0.0, 26.0]], "adsorbate": ["C -0.38 -0.23 2.97", "C -1.20 -1.33 3.64", "H -1.02 0.42 2.36", "H 0.42 -0.67 2.36", "H 0.12 0.42 3.68", "H -1.68 -1.97 2.89", "H -1.98 -0.91 4.27", "H -0.57 -1.97 4.26"], "nearest_atoms_of_the_slab": ["Ta 0.00 0.00 0.00", "N 1.49 -1.62 0.30", "N -1.70 1.50 0.12", "N -1.63 -1.61 0.12", "N 1.43 1.50 0.67", "Ta -3.34 -0.13 -0.02", "Ta 2.87 0.06 0.01", "Ta -3.33 -3.08 -0.01", "Ta 0.01 -3.25 -0.01", "Ta 0.01 2.97 -0.01", "N -4.74 -1.61 0.69", "N -1.70 -4.71 0.13"]}}, "as_the_other_functionals_relaxed_it": {"rev-vdW-DF2": {"lattice_longer_by_percent": 0.4, "distance_from_its_H_to_Ta_ang": 2.46}, "vdW-DF2": {"lattice_longer_by_percent": 2.9, "binding": "No atom of it is within bonding distance of the surface, and it has no ordinary hydrogen bond.", "distance_from_its_H_to_Ta_ang": 2.9, "note": "Relaxed again without the adsorbate, its slab ended 0.05 eV below its first form in this functional, and its energies count from that lower one."}}, "orbital_levels_from_the_vacuum_eV": {"about": "An empty level within 1.2 eV of the vacuum is left out.", "r²SCAN+rVV10": {"free_adsorbate": {"highest_filled": -8.42}}}, "runs_below": "They are those on the slab with its adsorbate, and any that ran out of memory. The references' had like inputs, and are left out with their warnings. The first steps were stopped after six on purpose, which the DFT code can call a failure.", "run_times": ["run in the DFT code that needed more memory, 14 runs: 126 to 368 s each on 8 vCPUs (AMD EPYC).", "relaxations with a learned potential, and not DFT (104 atoms): 29 s on one shared H100.", "search for poses with the learned potential PET-MAD-S 1.6.0 and D3 (104 atoms): 961 s on 16 vCPUs (AMD EPYC).", "r²SCAN+rVV10 first steps from several poses in the DFT code, 3 runs (104 atoms): 2,034 to 2,931 s each on 16 vCPUs (AMD EPYC, Intel Xeon).", "r²SCAN+rVV10 relaxation, 4 runs (104 atoms): 851 to 2,505 s each on 16 vCPUs (AMD EPYC).", "r²SCAN+rVV10 single point, 4 runs (104 atoms): 397 to 1,123 s each on 16 vCPUs (AMD EPYC, Intel Xeon).", "rev-vdW-DF2 relaxation (104 atoms): 1,881 s on 16 vCPUs (AMD EPYC).", "rev-vdW-DF2 single point (104 atoms): 169 s on 16 vCPUs (AMD EPYC).", "vdW-DF2 relaxation (104 atoms): 3,788 s on 16 vCPUs (AMD EPYC).", "vdW-DF2 single point (104 atoms): 188 s on 16 vCPUs (AMD EPYC)."]}